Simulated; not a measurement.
{"formula": "Cu6TeSe2", "space_group": "C2/c", "property": "spin–orbit splittings at the band edges", "method": {"name": "r²SCAN with spin–orbit coupling", "program": "dft", "known_error": "In our tests on 11 semiconductors with no atom heavier than tellurium, r²SCAN's split-off energies were typically 5% under the measured ones (in Carrier and Wei, arXiv:cond-mat/0403409), while its gaps are usually too narrow, and its spin splittings have had only one test against measurement (Sakano et al., arXiv:1205.3005)."}, "notes": ["The bands, and so the gap, were made self-consistent with spin–orbit coupling, with no atom moved.", "The crystal has an inversion, which with time reversal keeps every level twofold, so no band's spins are split.", "Coordinates of k are in the reciprocal axes of the conventional cell.", "The remaining notes are on the crystal's structure and ground state.", "r²SCAN puts Cu's and Ag's filled d levels too high, so such a compound's gap is typically 0.6 to 1.1 eV too narrow, and can close."], "values": {"r²SCAN_gap_without_the_coupling_eV": 0.15, "r²SCAN_gap_with_the_coupling_eV": 0.12, "valence_top_at": "Γ", "conduction_bottom_at": "near k = (0.23, 0.01, 0.21)", "valence_spin_splitting_meV": 0, "valence_spin_splitting_coefficient_α_eV_Å": 0, "conduction_spin_splitting_meV": 0, "conduction_spin_splitting_coefficient_α_eV_Å": 0}, "structure": {"cell": {"a": 12.254, "b": 7.42, "c": 8.099, "beta": 121.17}, "sites": [["Cu", "8f", 0.0745, 0.0061, 0.4414], ["Cu", "8f", 0.1016, 0.2266, 0.7256], ["Cu", "8f", 0.1297, 0.3256, 0.064], ["Te", "4e", 0, 0.488, 0.25], ["Se", "8f", 0.1916, 0.0655, 0.2819]], "relaxed_in": "r²SCAN", "starting_structure": "a calculated one from the Alexandria database"}, "ground_state": {"method": "r²SCAN", "program": "dft", "energy_above_hull_meV_per_atom": 87, "magnetic_order": "none"}, "notes_on_the_results": {"notes": ["Without the coupling, neither edge is a threefold level that lies clear of the other bands, so no split-off energy is given."]}, "run_times": {"this_property": ["r²SCAN+SOC single point with band energies (18 atoms, 48 k-points, with a search for the band edges over many further k-points): 1.8 min on 16 vCPUs (Intel Xeon)."]}}